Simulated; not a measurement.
{"formula": "Li2PaRuO6", "space_group": "R-3", "property": "relaxed structure and formation energy", "method": {"name": "r²SCAN", "program": "dft", "known_error": "On compounds of Pa to Cm in our tests, with or without rVV10, it missed over 50 measured formation enthalpies by 0.07 to 0.08 eV per atom and 147 volumes by 2.2% on average. Its competing phases and elements may have used any of our builds. Put on one zero, their energies agreed within 0.13 meV per atom in nine of ten, but about one magnetic run in fifty ended in another state."}, "notes": ["A learned potential took the relaxation's first steps, and DFT finished it. No distortion of lower symmetry was looked for, except any that an order of spins or orbitals brings, so the crystal may be unstable against one.", "The values with spin–orbit coupling rest on a further run, with no atom moved and the spins started along c. All the others leave it out. With Pa to Cm we haven't tested the coupling's effect on the formation energy against measurement, and it can differ much between functionals and between programs.", "The hull is built from a list of measured and predicted phases of these elements, in the same method. Most of those were relaxed by a learned potential and then loosely by DFT, which in a few left the potential's cell as it was.", "In our tests the cohesive energies of 22 transition metals missed by 0.4 eV per atom on average, and a compound carries its elements' errors in proportion.", "In our tests the cohesive energies of Th to Cm missed by up to 1 eV per atom.", "The formation energy is relative to bcc Li, tetragonal Pa, hcp Ru and O₂ molecules.", "Our list of phases has no other structure of this formula, so none was compared.", "Few compounds of Pa have been made, so a missing competing phase is likelier than usual.", "Protactinium has no stable isotope, so this crystal is radioactive.", "A non-collinear magnetic order, of which none was calculated, may be lower.", "Its gap is called direct or indirect in the zone of the magnetic cell, which is twice as large as the crystal's primitive cell and folds its bands.", "The magnetic orders were compared without spin–orbit coupling, which is strong on Ru, and can change which is lowest.", "r²SCAN can choose the wrong magnetic order, or give one to a crystal that really has none."], "caution": "Some of these results are doubtful; see the notes after them.", "values": {"formation_energy_eV_per_atom": -2.408, "energy_above_hull_meV_per_atom": 47, "cohesive_energy_eV_per_atom": 5.69, "band_gap_eV": 1.1, "gap_is_direct": false, "least_direct_gap_eV": 1.34, "density_g_per_cm3": 6.42, "volume_Å3_per_atom": 11.43, "magnetic_order": "antiferromagnetic", "kind_of_order_is_decided_in_this_method": true, "net_moment_μB_per_formula_unit": 0.0, "formation_energy_with_spin_orbit_eV_per_atom": -2.421, "band_gap_with_spin_orbit_eV": 1.08, "dimensions_of_bonding": 3, "is_polar": false, "nearest_neighbours_Å": {"Ru–O": 1.95, "Li–O": 1.96, "Pa–O": 2.18}, "neighbours": {"Li": "6 O (3 at 1.96 and 3 at 2.35 Å) [LiO₆ octahedron, uneven bonds, angles 76 to 112°]", "Pa": "6 O at 2.18 Å [PaO₆ octahedron, angles 83 to 97°]", "Ru": "6 O at 1.95 Å [RuO₆ octahedron]", "O": "1 Ru at 1.95 Å, 2 Li at 1.96 and 2.35 Å and 1 Pa at 2.18 Å"}, "shortest_distances_of_other_pairs_Å": {"Li–Ru": 3.01, "Li–Pa": 3.05, "Li–Li": 3.16, "Pa–Ru": 3.88}, "lowest_mixture_of_other_formulas": [{"formula": "LiPa3O8", "space_group": "Pm-3m", "share_of_atoms": 0.4, "formation_energy_eV_per_atom": -3.697, "structure_is_from": "Alexandria"}, {"formula": "LiRuO3", "space_group": "Pnna", "share_of_atoms": 0.333, "formation_energy_eV_per_atom": -1.48, "structure_is_from": "our own calculations"}, {"formula": "Li3RuO4", "space_group": "P2/c", "share_of_atoms": 0.267, "formation_energy_eV_per_atom": -1.808, "structure_is_from": "the Materials Project"}], "energy_above_that_mixture_meV_per_atom": 47}, "structure": {"cell": {"a": 5.133, "c": 15.035}, "sites": [["Li", "6c", 0, 0, 0.2029], ["Pa", "3a", 0, 0, 0], ["Ru", "3b", 0, 0, 0.5], ["O", "18f", 0.0089, 0.3696, 0.2406]], "relaxed_in": "r²SCAN", "before_relaxation": {"source": "a calculated one from the Alexandria database", "space_group": "R-3", "cell": {"a": 5.213, "c": 15.124}, "sites": [["Li", "6c", 0, 0, 0.2033], ["Pa", "3a", 0, 0, 0], ["Ru", "3b", 0, 0, 0.5], ["O", "18f", 0.0068, 0.3727, 0.2411]]}}, "notes_on_the_results": {"notes": ["Through its 6 O, Li shares a face with 1 Pa, edges with 3 Li and 3 Ru, and corners with 3 Pa. Through its 6 O, Pa shares faces with 2 Li, and corners with 6 Li and 6 Ru. Through its 6 O, Ru shares edges with 6 Li, and corners with 6 Pa.", "Without a U, the gap in r²SCAN of a compound with moments on an open d shell can be several times too narrow."]}, "run_times": {"relaxation_and_ground_state": ["The learned potential PET-MAD, first guess at the structure, which DFT may not use (10 atoms): 10 s on 4 vCPUs (AMD EPYC).", "r²SCAN single point, 6 runs: from 6 s (10 atoms, 4×4×4 k-mesh, light settings) to 24 s (20 atoms, 32 k-points, spin-polarised, light settings) on 4 vCPUs (Intel Xeon), summing to 1.7 min.", "r²SCAN single point, 2 runs (spin-polarised): 21 s (10 atoms, 432 k-points) and 22 s (20 atoms, 192 k-points) on 16 vCPUs (Intel Xeon).", "r²SCAN relaxation (10 atoms, 98 k-points, spin-polarised, 7 steps): 9 s on 16 vCPUs (Intel Xeon).", "r²SCAN single point with band energies, 4 runs (20 atoms, spin-polarised): from 13 s (32 k-points, bands at 12 k-points) to 33 s (192 k-points, bands at 36 k-points) on 16 vCPUs (Intel Xeon), summing to 1.8 min.", "r²SCAN+SOC single point with band energies (20 atoms, 32 k-points, bands at 12 k-points): 27 s on 16 vCPUs (Intel Xeon).", "Together these used 57 vCPU-minutes."]}}